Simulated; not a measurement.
{"formula": "Bi4Ge3O12", "space_group": "I-43d", "property": "the gap and the moments in a hybrid functional", "method": {"name": "a hybrid functional, starting from the crystal as relaxed in r²SCAN", "program": "dft", "settings": {"hybrid": "B3LYP"}, "run_in": "B3LYP", "as_run": ["The DFT code calculated the crystal as relaxed in r²SCAN, with no atom moved, in B3LYP, which has 20% exact exchange at every range, with parameters fitted to molecules."], "in_general": "Bands and any moments are made self-consistent in the hybrid from the ground state's magnetic order, with atoms held and without spin–orbit coupling. The less a crystal screens, the more exact exchange it needs. In our tests against 125 nonmagnetic solids' measured gaps, HSE06 was mostly nearer where PBE0 gave under 5 eV, which averaged 0.5 too wide. PBE0 was nearer above. Beyond 6.5 eV both fell short. The DFT code gives the levels and the moments, and our own scripts find the band edges among them.", "caveats": ["Spin–orbit coupling, which is left out, may narrow this gap. In our tests on 266 insulators with bismuth, pooled over methods from PBE and r²SCAN to hybrids and G₀W₀, it took 0.45 eV off the gap in the median, and up to 1.7."]}, "notes": ["The DFT code calculated the crystal as relaxed in r²SCAN, with no atom moved, in B3LYP, which has 20% exact exchange at every range, with parameters fitted to molecules."], "values": {"band_gap_by_B3LYP_in_eV": 5.34}, "structure": {"cell": {"a": 10.543}, "sites": [["Bi", "16c", 0.0865, 0.0865, 0.0865], ["Ge", "12a", 0.375, 0, 0.25], ["O", "48e", 0.0383, 0.1238, 0.6804]], "relaxed_in": "r²SCAN", "starting_structure": "a measured one from the Crystallography Open Database"}, "notes_on_the_results": {"notes": ["Band gap (B3LYP): 5.34 eV, indirect, from H to a point near k = (0.73, 0.07, 0). At their nearest, the two edges' k-points lie 0.16 Å⁻¹ apart. The least direct gap is 5.38 eV, at a point near k = (0.8, 0, 0). Spin–orbit coupling, which is left out, may narrow this gap. In our tests on 266 insulators with bismuth, pooled over methods from PBE and r²SCAN to hybrids and G₀W₀, it took 0.45 eV off the gap in the median, and up to 1.7. r²SCAN's own gap is 4.18 eV, and its least direct gap is 4.21 eV. Here k is in the reciprocal axes of the conventional cell."]}, "run_times": {"this_calculation": ["B3LYP single point with band energies (38 atoms, 2×2×2 k-mesh, bands at 3 k-points): 4.4 min on 16 vCPUs (Intel Xeon)."]}}